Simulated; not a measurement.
{"formula": "Fe2PdCl6", "space_group": "C2/c", "property": "magnetic ground state among collinear orders", "method": {"name": "r²SCAN+U+rVV10 (U = 2.5 eV on Fe)", "program": "dft", "known_error": "On oxides and halides with a U in our tests, it told rightly whether a magnet has a net moment or is an antiferromagnet in 158 of 184, missed measured ordered moments by 0.3 μB on average, and gave an order to 10 of 11 that really have none. Its competing phases and elements may have used any of our builds. Put on one zero, their energies agreed within 0.13 meV per atom in nine of ten, but about one magnetic run in fifty ended in another state."}, "notes": ["The moments are spins alone, and a site's is that within a sphere whose radius is about 0.4 of its atom's shortest bond.", "A label such as Cl1 counts that element's sites, in the structure's order.", "In our tests on five chlorides and bromides, the gap in r²SCAN with a U was up to 1.5 eV too narrow."], "caution": "Some of these results are doubtful; see the notes after them.", "structure": {"cell": {"a": 11.713, "b": 10.271, "c": 7.128, "beta": 90.35}, "sites": [["Fe", "8f", 0.1845, 0.0706, 0.299], ["Pd", "4e", 0, 0.4074, 0.25], ["Cl", "8f", 0.12, 0.4242, 0.6545], ["Cl", "8f", 0.1185, 0.0926, 0.6046], ["Cl", "8f", 0.1285, 0.2565, 0.134]], "relaxed_in": "r²SCAN+U+rVV10 (U = 2.5 eV on Fe)", "starting_structure": "a calculated one from the Alexandria database"}, "values": {"magnetic_order": "antiferromagnetic", "kind_of_order_is_decided_in_this_method": true, "net_moment_μB_per_formula_unit": 0.0, "site_moments_μB": {"Fe": [3.49, -3.49], "Cl1": [0.04, -0.04], "Cl3": [0.04, -0.04]}, "list_of_orders": [{"order": "the ground state's order (spins opposed in all of the Fe–Fe pairs at 3.85 Å, all at 4.39 Å and all at 4.91 Å)", "energy_meV_per_magnetic_atom": -17.2}, {"order": "spins opposed in all of the Fe–Fe pairs at 3.85 Å, none at 4.39 Å and none at 4.91 Å", "energy_meV_per_magnetic_atom": -16.6}, {"order": "spins opposed in all of the Fe–Fe pairs at 3.85 Å, all at 4.39 Å and none at 4.91 Å", "energy_meV_per_magnetic_atom": -16.6}, {"order": "spins opposed in all of the Fe–Fe pairs at 3.85 Å, none at 4.39 Å and half at 4.91 Å", "energy_meV_per_magnetic_atom": -16.5}, {"order": "parallel spins", "energy_meV_per_magnetic_atom": 0}]}, "ground_state": {"method": "r²SCAN+U+rVV10", "program": "dft", "energy_above_hull_meV_per_atom": 103}, "notes_on_the_results": {"notes": ["By their coarse meshes of k-points, the list's energies can be several meV off.", "Spins are opposed in all of the Fe–Fe pairs at 3.85 Å and in all at 4.37 Å. The spins form alternating (101) layers, 3.0 Å apart.", "This is the lowest state found from 11 collinear starts. The list's distances and energies, per Fe, are from rougher runs with fewer k-points, on the structure relaxed from parallel spins. With the two compared states relaxed and with the full k-points, this state lies 17.8 meV per Fe below parallel spins. The list leaves out further states, from −16.5 up.", "The electrons with a U may settle in several states, and this is the lowest that a search found in this cell."]}}